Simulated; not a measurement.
{"formula": "YAgSe2", "space_group": "P3m1", "property": "band gap under pressure", "method": {"name": "r²SCAN+rVV10, from cells of slightly less and more volume with the shape and atoms relaxed, at 0 K", "program": "dft", "known_error": "In our tests of r²SCAN on nine mostly stiff crystals without moments, the gap's dE/d ln V was on average 1.0 eV from the measured one and its dE/dP 7 meV per GPa, though a soft crystal's error per GPa can be many times that."}, "notes": ["The remaining notes are on the crystal's structure and ground state.", "r²SCAN+rVV10 puts Cu's and Ag's filled d levels too high, so such a compound's gap is typically 0.6 to 1.1 eV too narrow, and can close."], "caution": "The crystal's structure or ground state is in some doubt; see the notes after the results.", "values": {"gap_slope_with_pressure_meV_per_GPa": -40.8, "gap_slope_with_log_volume_eV": 2.46, "least_direct_gap_slope_with_log_volume_eV": -1.89, "hydrostatic_bulk_modulus_GPa": 60.3}, "structure": {"cell": {"a": 4.176, "c": 6.877}, "sites": [["Ag", "1a", 0, 0, 0], ["Y", "1b", "1/3", "2/3", 0.4143], ["Se", "1a", 0, 0, 0.6263], ["Se", "1c", "2/3", "1/3", 0.1753]], "relaxed_in": "r²SCAN+rVV10", "starting_structure": "a calculated one from the Open Quantum Materials Database"}, "ground_state": {"method": "r²SCAN+rVV10", "program": "dft", "energy_above_hull_meV_per_atom": 33, "band_gap_eV": 2.06, "magnetic_order": "none"}, "notes_on_the_results": {"notes": ["With 2% less and more volume (steps of 0.02 in ln V), and the shape and atoms relaxed, the pressure changes by +1.27 and −1.15 GPa, which is a bulk modulus of 60.3 GPa. Each 1% of volume changes a by 0.31% and c by 0.39%.", "The r²SCAN+rVV10 gap changes by −49 meV when squeezed and by +49 meV when stretched, so dE/d ln V is 2.46 eV and dE/dP is −40.8 meV per GPa.", "The least direct gap changes by +39 meV when squeezed and by −37 meV when stretched, so its dE/d ln V is −1.89 eV and its dE/dP is 31.4 meV per GPa.", "The remaining notes are on the crystal's structure and ground state.", "The crystal lies 33 meV per atom above another structure of this formula, one built by analogy with a form of YAgTe₂, in space group P-42_1m.", "Another structure of this formula, one from the Materials Project in space group P2_12_12_1, lies 21 meV per atom below the crystal."]}, "run_times": {"this_property": ["r²SCAN+rVV10 relaxation in a fixed cell, 5 runs (4 atoms, 450 k-points): from 15 s (1 step) to 33 s (4 steps) on 4 vCPUs (Intel Xeon), summing to 2.2 min.", "r²SCAN+rVV10 single point with band energies, 3 runs (4 atoms, 144 k-points): from 11 s to 12 s (both of those: bands at 47 k-points) on 4 vCPUs (Intel Xeon), summing to 34 s.", "Together these used 11 vCPU-minutes."]}}